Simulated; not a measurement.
{"formula": "Mn2RuTe6", "space_group": "P-31m", "property": "band gap", "method": {"name": "HSE06, without phonons or spin–orbit coupling", "program": "dft", "known_error": "In our tests HSE06 left no gap in two magnets that are measured to have one of about 1 eV or more."}, "notes": ["The calculation keeps the crystal's symmetry, so it could miss a gap that needs orbitals or charges to order, or atoms to pair.", "Spin–orbit coupling, which is left out, can open a gap in a partly filled 4d or 5d shell.", "The remaining notes are on the crystal's structure and ground state.", "r²SCAN+rVV10 can give a metal moments that are too large, or that the real one lacks, and can choose the wrong order."], "caution": "The crystal's structure or ground state is in some doubt; see the notes after the results.", "structure": {"cell": {"a": 6.773, "c": 5.783}, "sites": [["Mn", "2c", "1/3", "2/3", 0], ["Ru", "1a", 0, 0, 0], ["Te", "6k", 0.3274, 0, 0.2529]], "relaxed_in": "r²SCAN+rVV10", "starting_structure": "a calculated one from the Alexandria database"}, "values": {"band_gap_eV": 0.0}, "ground_state": {"method": "r²SCAN+rVV10", "program": "dft", "energy_above_hull_meV_per_atom": 102, "band_gap_eV": 0.0, "band_gap_with_spin_orbit_eV": 0.0, "magnetic_order": "antiferromagnetic", "kind_of_order_is_decided_in_this_method": false}, "notes_on_the_results": {"notes": ["The remaining notes are on the crystal's structure and ground state.", "The magnetic order is undecided, since the lowest states are too close to rank with confidence.", "Against the structure on which the magnetic orders were first compared, the lowest one's relaxation strains the crystal by up to 2.3%."]}, "run_times": {"this_property": ["HSE06 single point with band energies, 2 runs (18 atoms, 48 k-points, bands at 8 k-points, spin-polarised): 69 to 80 s each on 32 vCPUs (AMD EPYC).", "PBEsol+U single point, 2 runs (18 atoms, 12 k-points, spin-polarised): 11 to 12 s each on 4 vCPUs (AMD EPYC).", "PBEsol+U search for the lowest filling of the orbitals (18 atoms, 12 k-points, spin-polarised, light settings): 14 s on 4 vCPUs (AMD EPYC).", "Together these used 82 vCPU-minutes."]}}